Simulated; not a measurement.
{"formula": "WO3", "space_group": "Pbcn", "property": "point defect", "of": {"defect": "O vacancy", "site": ["O", "8d", 0.2181, 0.4948, 0.0122]}, "method": {"name": "HSE06 supercell at one k-point, with the atoms held where r²SCAN left them after a search in PBEsol, and corrected for its size", "program": "VASP 6.6.1, with our DFT code for the band gap and the permittivities, and pydefect 0.10.1 for the correction", "known_error": "Seven anion vacancies' levels were 0.5 eV from measured ones on average."}, "notes": ["A shallow level's depth isn't the hybrid's own, since the model takes its mass and permittivity from the study in r²SCAN. In such a compound of W, HSE06's gap may be too wide as well as too narrow, and the levels' depths err with it.", "The remaining notes are on the crystal's structure and ground state.", "A measured crystal that otherwise matches it is reported with a distortion to a lower symmetry, which the calculated one lacks.", "The gap in r²SCAN is typically 20 to 30% too narrow, by our tests."], "caution": "Some of these results are doubtful; see the notes after them.", "structure": {"cell": {"a": 7.338, "b": 7.769, "c": 7.58}, "sites": [["W", "8d", 0.2482, 0.2181, 0.0279], ["O", "8d", 0.0004, 0.2206, 0.9655], ["O", "8d", 0.2144, 0.2424, 0.2594], ["O", "8d", 0.2181, 0.4948, 0.0122]], "relaxed_in": "r²SCAN", "starting_structure": "a calculated one from the Materials Project"}, "values": {"host_band_gap_eV": 2.88, "stable_charges": [2, 1, 0], "further_charges_may_be_stable": true, "transition_levels": [{"charges": "+2/+1", "above_valence_band_eV": 2.86, "below_conduction_band_eV": 0.02, "kind": "shallow donor"}, {"charges": "+1/0", "above_valence_band_eV": 2.88, "below_conduction_band_eV": 0.0, "kind": "shallow donor"}]}, "ground_state": {"method": "r²SCAN", "program": "our DFT code", "energy_above_hull_meV_per_atom": 0, "magnetic_order": "none"}, "notes_on_the_results": {"notes": ["Charges from +2 to 0 were calculated, in a supercell of 64 atoms whose images lie 10.5 Å apart. There, at one mean-value k-point, away from Γ, VASP relaxed eight defect structures with PBEsol, and then, with r²SCAN, the best at each charge that the defect held. A relaxation stops, often at its first step in the second functional, once it is predicted to gain under 4 meV more in the first or 8 meV in the second, and that gain is counted. One that runs out of steps may have up to 50 meV left. The size correction (after Kumagai and Oba) uses a static permittivity of 11 to over 200 by axis. Of three sites it is on the one that is lowest at a charge of +2, by 0.28 and 1.03 eV in PBEsol. Its other charges were started only there, and on another site its levels may differ.", "VASP then ran HSE06 on two of the defect's structures and on the perfect cell, with the atoms held. Those are the states that were stable in r²SCAN or might become so, and the hybrid hasn't tested any other charge. The valence-band top is the perfect cell's highest level, moved by r²SCAN's step from its k-point to the true top, and the gap of 2.9 eV is HSE06's by our DFT code. These values leave out spin–orbit coupling, which narrows the ground state's gap by 0.07 eV.", "As the Fermi level rises through the gap, the defect's charge goes from +2 to +1, then 0. (+2/+1) is shallow: no deeper state of its electron was found, and a hydrogen-like model with a calculated band mass of 0.42 free-electron masses binds it by roughly 0.017 eV. (+1/0) is shallow: no deeper state of its electron was found, and a hydrogen-like model with a calculated band mass of 0.42 free-electron masses binds it by under 0.01 eV. No negative state was found to be stable in the gap.", "Counting from the valence-band top, the study from r²SCAN's energies, in the same gap, has (+2/+1) shallow, about 0.017 eV from the conduction-band bottom by a hydrogen-like model; (+1/0) shallow, under 0.01 eV from the conduction-band bottom by a hydrogen-like model.", "At a charge of +2, its nearest W (at first 1.76 Å away) moves about 0.55 Å outwards.", "In HSE06 some of the charge is in a band at a charge of +1, so that state is left out.", "No run was made at a negative charge, since the search stops where PBEsol shows no level of the defect's own for more electrons, so such a state isn't ruled out.", "These further numbers aren't settled. A state at a charge of +1 isn't counted, since some of the charge is in a band. If it is counted, then by HSE06's own states, at +2 and +1, (+2/+1) lies 0.30 eV inside the conduction band. The energy of so spread an electron depends on the cell. At its one k-point, the perfect crystal's lowest empty level lies 0.32 eV above the conduction-band bottom, and the electron gains up to 0.15 eV by exchange with itself."]}, "run_times": {"this_property": ["Our DFT code, HSE06 single point (32 atoms, 3×3×3 k-mesh): 70 s on 16 vCPUs (AMD EPYC).", "Our DFT code, r²SCAN single point with band energies (32 atoms, 54 k-points, bands at 4 k-points): 9 s on 16 vCPUs (AMD EPYC).", "Our DFT code, r²SCAN DFPT Γ-point phonons, permittivity and Born charges with their ground state (32 atoms, 36 k-points, further k-points of its own for the field's response): 3.5 min on 16 vCPUs (AMD EPYC).", "Our DFT code, r²SCAN DFPT Γ-point phonons with their ground state (32 atoms, 128 k-points): 3.9 min on 16 vCPUs (AMD EPYC).", "pydefect, finite-size charge corrections, 12 runs: 2 to 4 s each on 4 vCPUs, summing to 34 s.", "Its runs, timed or not, include those on the perfect crystal, and the semilocal search for the defect's structures."]}}